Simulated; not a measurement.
{"formula": "Y2ZnS4", "space_group": "Pnma", "property": "point defect", "of": {"defect": "Zn on S's site", "site": ["S", "8d", 0.1679, 0.5158, 0.2463]}, "method": {"name": "HSE06 supercell at one k-point, with the atoms held where r²SCAN left them after a search in PBEsol, and corrected for its size", "program": "VASP 6.6.1, with our DFT code for the band gap and the permittivities, and pydefect 0.10.1 for the correction", "known_error": "This sort of defect wasn't checked systematically, but donors' levels deeper than 0.1 eV were 0.3 eV from measured ones on average, and anion vacancies' 0.5 eV."}, "notes": ["The remaining notes are on the crystal's structure and ground state.", "The gap in r²SCAN is typically 20 to 30% too narrow, by our tests."], "caution": "Some of these results are doubtful; see the notes after them.", "values": {"host_band_gap_eV": 3.38, "stable_charges": [4, 2, 0, -1], "further_charges_may_be_stable": true, "transition_levels": [{"charges": "+4/+2", "above_valence_band_eV": 1.31, "below_conduction_band_eV": 2.08}, {"charges": "+2/0", "above_valence_band_eV": 2.52, "below_conduction_band_eV": 0.86}, {"charges": "0/-1", "above_valence_band_eV": 3.25, "below_conduction_band_eV": 0.14}]}, "structure": {"cell": {"a": 13.518, "b": 7.892, "c": 6.306}, "sites": [["Y", "4a", 0, 0, 0], ["Y", "4c", 0.2336, 0.25, 0.4947], ["Zn", "4c", 0.4081, 0.25, 0.912], ["S", "4c", 0.0687, 0.25, 0.7414], ["S", "4c", 0.4096, 0.25, 0.2738], ["S", "8d", 0.1679, 0.5158, 0.2463]], "relaxed_in": "r²SCAN", "starting_structure": "a calculated one from the Materials Project"}, "ground_state": {"method": "r²SCAN", "program": "our DFT code", "energy_above_hull_meV_per_atom": 17, "magnetic_order": "none"}, "notes_on_the_results": {"notes": ["Charges from +4 to −4 were calculated, in a supercell of 56 atoms whose images lie 10.1 Å apart. There, at one mean-value k-point, away from Γ, VASP relaxed 33 defect structures with PBEsol, and then, with r²SCAN, the best at each charge that the defect held. A relaxation stops, often at its first step in the second functional, once it is predicted to gain under 4 meV more in the first or 8 meV in the second, and that gain is counted. One that runs out of steps may have up to 50 meV left. The size correction (after Kumagai and Oba) uses a static permittivity of 11.8 to 14.0 by axis. Of three sites it is on the one that is lowest at a charge of −4, by 0.16 and 0.16 eV in PBEsol. Its other charges were started only there, and on another site its levels may differ.", "VASP then ran HSE06 on seven of the defect's structures and on the perfect cell, with the atoms held. Those are the states that were stable in r²SCAN or might become so, and the hybrid hasn't tested any other charge. The valence-band top is the perfect cell's highest level, moved by r²SCAN's step from its k-point to the true top, and the gap of 3.4 eV is HSE06's by our DFT code.", "As the Fermi level rises through the gap, the defect's charge goes from +4 to +2, then 0, then −1. (+4/+2) lies 1.31 eV above the valence-band top and 2.08 eV below the conduction-band bottom. It takes more than one electron at once (negative U), and there the charge +3 lies 0.48 eV higher. (+2/0) lies 2.52 eV above the valence-band top and 0.86 eV below the conduction-band bottom. It takes more than one electron at once, but there the charge +1 lies 0.07 eV higher, so near that a negative U isn't shown. (0/−1) lies 3.25 eV above the valence-band top and 0.14 eV below the conduction-band bottom.", "Counting from the valence-band top, the study from r²SCAN's energies, in the same gap, has (+4/+2) at 1.22 eV; (+2/0) at 2.45 eV; (0/−1) at 3.08 eV.", "At a charge of −1, with one unpaired electron and 69% of the atoms' spin on two Y and one Zn, it has 1 Zn at 2.49 Å and 3 Y at 2.80 to 2.94 Å, where S had 1 Zn at 2.36 Å and 3 Y at 2.76 Å, and lies 0.4 Å off the site. At a charge of 0, it has 3 S at 2.63 to 3.16 Å, 2 Y at 2.95 to 3.09 Å and 1 Zn at 3.02 Å, where S had 1 Zn at 2.36 Å and 3 Y at 2.76 Å (of which 1 Y is now 3.37 Å away and 1 Zn is now 3.72 Å away), and lies 1.9 Å off the site. At a charge of +2, it has 2 S at 2.40 to 2.54 Å and 1 Zn at 2.52 Å, where S had 1 Zn at 2.36 Å and 3 Y at 2.76 Å (of which 3 Y are now 3.03 to 4.84 Å away), and lies 1.9 Å off the site. At a charge of +4, it has 4 S at 2.36 to 2.44 Å, where S had 1 Zn at 2.36 Å and 3 Y at 2.76 Å (of which 3 Y are now 3.48 to 5.99 Å away and 1 Zn is now 3.36 Å away), and lies 3.2 Å off the site, and one Zn atom has moved 0.7 Å away from the defect's site.", "At a charge of +4 it has moved so far that it is really an interstitial beside a vacancy. Only the nearest neighbours are listed, so longer bonds may be left out.", "HSE06 often makes so wide a gap too narrow, by a few tenths of an eV or, in the widest, by over 2 eV, so levels may lie further from one edge or both than is given, and one just inside the true gap may be missed.", "The remaining notes are on the crystal's structure and ground state.", "Learned potentials relaxed some other structures of this formula and put them higher, and DFT didn't calculate them, so one may still be lower."]}, "run_times": {"this_property": ["Our DFT code, r²SCAN single point (28 atoms, 18 k-points): 12 s on 4 vCPUs (AMD EPYC 9R45).", "Our DFT code, HSE06 single point (28 atoms, 18 k-points): 1.9 min on 32 vCPUs (AMD EPYC).", "Our DFT code, r²SCAN single point with band energies (28 atoms, 32 k-points, bands at 4 k-points): 35 s on 4 vCPUs (Intel Xeon 6975P-C).", "Our DFT code, r²SCAN DFPT Γ-point phonons, permittivity and Born charges with their ground state (28 atoms, 24 k-points, further k-points of its own for the field's response): 6.5 min on 16 vCPUs (AMD EPYC).", "pydefect, finite-size charge corrections, 43 runs: 2 to 3 s each on 4 vCPUs, summing to 92 s.", "Its runs, timed or not, include those on the perfect crystal, and the semilocal search for the defect's structures."]}}